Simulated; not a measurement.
{"film": "amorphous In–Ga oxide (In:Ga = 2:1)", "defect": "an oxygen vacancy", "method": "Plane-wave PAW DFT in VASP 6.6.1, with the potentials In_d, Ga_d_GW, Zn, O and H, at 450 eV, in a periodic amorphous cell of about 72 metal atoms, made self-consistent at the one k-point (¼, ¼, ¼). Each run begins with a rough one in PBEsol, which in a charged cell gives a BRMIX warning, as it starts from neutral atoms. Every run is a single point at a structure that r²SCAN relaxed in our DFT code, in a cell that a learned potential had quenched. A defect's structure is a minimum from a search about one site. It needn't be the lowest there, nor its charge the stable one. The cell has one defect for about 100 O, and a uniform background cancels any charge. Its O are matched to the perfect film's by the least movement, which also names any vacant site, and a distance from the defect is from the nearest of that site and its H. r²SCAN and LAK are meta-GGAs, and HSE06 is a screened hybrid. A quadrupole coupling, as NMR sees it, is C_Q = eQV_zz/h, where V_zz is the largest principal value in size of the electric field gradient at the nucleus, with the atoms at rest and no spin. η is that tensor's asymmetry, from 0 to 1, and near 1 the sign of C_Q means little. Q is 2.85783 for ²H, −25.58 for ¹⁷O, 772 for ¹¹⁵In, 107 for ⁷¹Ga and 122 for ⁶⁷Zn, in mb (Pyykkö, Mol. Phys. 116, 1328, 2018), the last good to 8%. The cores are frozen, so their polarisation is left out. The atoms described are any H, any hydroxyl's O, the nearest metal to any H on metal and, where electrons are trapped, the nearby metal or pair of metals whose spheres gain most s electrons in r²SCAN. Beside an H, those must also match the metals that hold the electrons in our DFT code. If that leaves no O or no metal, the most changed one is added, which is that within 4 Å whose 1s level the defect moves most, up or down. In, Ga and Zn count as bonded to O within 2.65, 2.35 and 2.5 Å, and to H within 2.45, 2.2 and 2.25, and H to O within 1.3.", "film's_making": "The film is modelled by 8 cubic, periodic and stoichiometric cells of 180 atoms, with no surface and no hydrogen of their own. A learned potential cooled each from a melt, at 10 K/ps from 1,900 to 700 K, at no pressure. r²SCAN relaxed the cells to zero pressure, though a cube keeps a shear stress of about 1 GPa, and aged them: it put a vacancy (neutral, and +2) or a proton at each O, or a hydride beside each metal atom, relaxed, undid that and relaxed again, and kept any form that was over 0.04 eV lower with no O–O or metal–metal bond. A wider search can still find lower ones. A sputtered or ALD film isn't made so, and its structure may differ.", "known_errors": "Against PySCF's r²SCAN with all electrons in 11 small molecules, the gradients at In, Ga and Zn were on average 10 to 12% too small with the usual potentials, and 2 to 4% with semicore ones, which free the next s and p shells. With either they were about 4% too small at O, and 3% too large at H. In four cells of amorphous InGaZnO₄, semicore potentials raised In's by 10%, Ga's by 9% and Zn's by 4%. No value here is corrected for that. In five defects' cells with the usual potentials, a cutoff of 600 eV or four k-points moved an element's in r²SCAN by under 1% on average. No larger cell was tried, and no second code has repeated a film.", "lab_check": "Against seven measured couplings of Zn, Ga and O in crystalline oxides and hydroxides, r²SCAN's median miss was 20%, which misses our bar of 15%, LAK's 20% and HSE06's 18%. r²SCAN's were 20 to 26% too small at three Ga, 43% at the one Zn, and up to 17% too large at three O. With semicore potentials, which we tried afterwards, its median miss was 18%. We found none at In or H, or in a film.", "series": "Quadrupole couplings: oxygen vacancies in amorphous In–Ga oxide (In:Ga = 2:1)", "cell": {"name": "cell 4, site 85", "atoms_with_no_defect": "In48 Ga24 O108", "side_Å": 13.19, "film's_density_g/cm³": 6.44}, "charge": "+2", "metals_about_the_vacant_site_in_the_perfect_film": "In2Ga2", "atoms_within_4_Å_of_the_defect_or_described_below,_by_their_numbers_in_this_cell,_xyz_in_Å": "the vacant site: 0.00 0.00 0.00; In 19: -1.53 1.37 0.24; Ga 50: -1.10 -1.64 -0.86; O 89: -1.73 0.03 -1.35; In 47: 1.42 -1.14 1.28; O 178: 2.34 -0.01 -0.24; Ga 60: 1.56 1.41 -1.31; O 111: 0.43 -2.53 -0.14; O 123: 0.05 2.46 -0.95; O 116: -0.34 -1.59 2.21; O 152: 1.17 0.27 -2.74; O 98: -2.81 0.18 1.37; O 104: 1.76 0.71 2.51; O 87: -0.61 2.79 1.53; O 161: -2.42 -2.34 0.23; O 162: 2.49 2.59 0.11; O 150: -0.97 -2.62 -2.38; Ga 62: 0.96 3.55 0.67; Ga 70: -0.19 0.74 -3.87; In 44: 0.30 2.09 3.37; In 8: 3.59 1.25 1.21", "nuclei": [{"nucleus": "¹⁷O of atom 89", "is": "the most changed O within 4 Å", "neighbours_(and_how_many_O_each_metal_has)": "Ga at 1.85 Å (4 O), In at 2.08 Å (5 O), In at 2.31 Å (5 O)", "from_the_defect_Å": 2.19, "in_the_perfect_film": "Ga at 1.98 Å (5 O), In at 2.08 Å (5 O), In at 2.16 Å (6 O)", "moved_from_there_Å": 0.42, "in_the_perfect_film_in_r²SCAN": {"C_Q_MHz": 4.47, "η": 0.77}, "C_Q_MHz": {"r²SCAN": 5.44, "LAK": 5.18, "HSE06": 5.62}, "η": {"r²SCAN": 0.72, "LAK": 0.77, "HSE06": 0.69}}, {"nucleus": "¹¹⁵In of atom 19", "is": "the most changed metal within 4 Å", "neighbours": "O at 2.06, 2.08, 2.08, 2.13 and 2.26 Å; nearest metal In at 3.10 Å", "from_the_defect_Å": 2.07, "in_the_perfect_film": "O at 2.06, 2.10, 2.12, 2.16, 2.23 and 2.37 Å; nearest metal Ga at 2.99 Å", "moved_from_there_Å": 0.18, "in_the_perfect_film_in_r²SCAN": {"C_Q_MHz": -186, "η": 0.69}, "C_Q_MHz": {"r²SCAN": -158, "LAK": -156, "HSE06": -169}, "η": {"r²SCAN": 0.83, "LAK": 0.85, "HSE06": 0.86}}], "other_atoms_within_4_Å": {"columns": "the atom (and its neighbours), its distance from the defect in Å, C_Q in MHz in the perfect film in r²SCAN, the same here in r²SCAN, LAK and HSE06, and η here in r²SCAN", "rows": ["Ga 50 (4 O, was 5 O) 2.15 -9.4 19.4 19.4 20.1 0.35", "In 47 (5 O, was 6 O) 2.23 214 260 256 274 0.96", "O 178 (In3Ga) 2.35 1.82 3.88 3.72 3.94 0.54", "Ga 60 (5 O) 2.47 15.0 17.7 17.8 18.3 0.54", "O 111 (In3Ga) 2.57 -1.88 2.84 2.70 2.92 0.58", "O 123 (In2Ga2) 2.64 -2.24 -2.58 -2.53 2.68 0.96", "O 116 (In3) 2.75 4.99 4.66 4.34 4.87 0.28", "O 152 (InGa2) 2.99 4.78 3.99 3.77 4.05 0.88", "O 98 (In2Ga) 3.13 5.23 5.65 5.23 5.91 0.72", "O 104 (In3Ga) 3.15 2.09 1.97 1.87 2.06 0.45", "O 87 (In3Ga) 3.24 2.32 1.91 1.90 1.92 0.83", "O 161 (InGa2) 3.37 3.72 2.99 2.79 3.15 0.83", "O 162 (In2Ga2) 3.59 3.10 4.12 3.96 4.25 0.77", "O 150 (In2Ga) 3.67 4.84 5.03 4.63 5.29 0.47", "Ga 62 (5 O) 3.74 11.3 11.1 11.4 11.6 0.46", "Ga 70 (4 O) 3.95 23.0 23.4 23.6 24.3 0.55", "In 44 (6 O) 3.97 131 -153 -153 -160 0.83", "In 8 (5 O, was 6 O) 3.99 276 355 352 373 0.69"]}, "run_times": ["r²SCAN ground state, with core levels and field gradients, in VASP, 2 runs (179 to 180 atoms): 740 to 1,107 s each on 16 vCPUs (AMD EPYC).", "LAK ground state, with core levels and field gradients, in VASP (179 atoms): 526 s on 16 vCPUs (AMD EPYC).", "HSE06 ground state, with core levels and field gradients, in VASP (179 atoms): 2,336 s on 16 vCPUs (Intel Xeon)."]}